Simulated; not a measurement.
{"formula": "Cs2RbUF8", "space_group": "I-4m2", "property": "refractive index and optical absorption", "method": {"name": "r²SCAN+U by independent particles, moved to HSE06's gap, without excitons, local fields, phonons or spin–orbit coupling", "program": "dft", "known_error": "We have no test on magnets, and in our tests on 54 other crystals with direct gaps over 1.2 eV, it missed the refractive index measured below the gap by 3% on average."}, "notes": ["In a magnet one shift for all transitions is crude, and those within an ion's own shell, which colour many such crystals, are missing. Its magnetic order, with its orbitals, has less symmetry than the given structure, and so adds to any difference between polarisations. Domains, or warmth, would average that part out. With uranium, spin–orbit coupling could lower the edge by anything from almost nothing to about 1.2 eV, and no value from this spectrum is corrected for that. If p, d or f levels of uranium form a band edge, spin–orbit coupling mixes them, which can brighten a weak or forbidden transition, though not one that parity forbids, and can shrink the spread between polarisations. r²SCAN+U misplaces the f levels of uranium, so the transitions from or to them are unreliable.", "Spin–orbit coupling, which is left out, splits a partly filled f shell, and may change the gap and this spectrum markedly.", "The onsets share the error of HSE06's gap. We have no test on such magnets, and in our tests on four magnetic dioxides of actinides HSE06 missed the measured gap by 0.3 eV on average.", "The remaining notes are on the crystal's structure and ground state.", "The ground state's moments on uranium are the spins alone, without the orbital moments that spin–orbit coupling brings. The real moments on uranium, and their order, may be quite different, or they may vanish.", "In our tests on UO₂, CeO₂ and CeF₃, the gap in r²SCAN+U was about 1 to 3 eV too narrow (against the measured gaps in Chen and Kaltsoyannis, J. Phys. Chem. C 126, 11426, 2022; Lukens et al., Chemical Science, 2023; and Itoh et al., Journal of Luminescence, 2009).", "With spin–orbit coupling a gap in r²SCAN+U is usually too narrow, so it needn't be nearer the real one than the gap without.", "r²SCAN+U can choose the wrong magnetic order, or give one to a crystal that really has none."], "caution": "Some of these results are doubtful; see the notes after them.", "structure": {"cell": {"a": 6.444, "c": 12.258}, "sites": [["Cs", "2a", 0, 0, 0], ["Cs", "2c", 0, 0.5, 0.25], ["Rb", "2b", 0, 0, 0.5], ["U", "2d", 0, 0.5, 0.75], ["F", "16j", 0.1947, 0.3001, 0.6459]], "relaxed_in": "r²SCAN+U (U = 1 eV on uranium)", "starting_structure": "a calculated one from the Alexandria database"}, "values": {"refractive_index_at_long_wavelengths": 1.51, "electronic_permittivity": 2.29, "refractive_index_at_589_nm": 1.53, "refractive_index_at_589_nm_by_polarisation": {"across c": 1.53, "along c": 1.52}, "birefringence_at_long_wavelengths": 0.009, "birefringence_at_589_nm": 0.01, "abbe_number": 54, "onset_of_direct_absorption_at_1_per_μm_eV": 5.67, "onset_above_band_gap_eV": 2.28, "onset_of_direct_absorption_at_10_per_μm_eV": 5.72, "direct_absorption_at_589_nm_per_μm": 0, "efficiency_of_an_ideal_solar_cell_0.5_μm_thick_by_direct_absorption_percent": 0.1}, "ground_state": {"method": "r²SCAN+U", "program": "dft", "energy_above_hull_meV_per_atom": 10, "magnetic_order": "ferromagnetic", "kind_of_order_is_decided_in_this_method": false}, "notes_on_the_results": {"notes": ["Every transition is moved up by 1.68 eV, which makes the least direct gap 3.39 eV, as in HSE06. That is also its band gap.", "The transition across r²SCAN+U's least direct gap, at Γ, is forbidden or nearly so: its Kane energy 2|p|²/m is under 0.01 eV. No transition at that point up to 3.0 eV higher has a mean Kane energy of 1 eV.", "Direct absorption that is under 1 per μm, but can still matter in a thick piece, begins at the least direct gap of 3.39 eV.", "Some polarisation reaches 1 per μm at 5.54 eV, and at 5.69 eV all of them do, a spread of 0.15 eV. By axis, it is first reached at 5.68 eV across c and 5.54 eV along c. In between, the strongest absorption falls back to 0.12 per μm, at 5.64 eV.", "Up to 10 eV, the mean ε₂, smoothed by 0.1 eV, has 5 peaks, of which the lowest in energy and the most prominent are 0.76 at 6.1 eV, 1.3 at 6.8 eV, 1.5 at 8.3 eV and 1.9 at 9.6 eV.", "The order of its spins splits polarisations that the given structure makes alike, so the spread of the onsets is unsure, and the birefringence may owe something to that order.", "The remaining notes are on the crystal's structure and ground state.", "The magnetic order is undecided, since the lowest states are too close to rank with confidence."]}, "run_times": {"this_property": ["HSE06 single point with band energies, 2 runs (12 atoms, 32 k-points, bands at 6 k-points, spin-polarised): 3.1 to 3.7 min each on 16 vCPUs (Intel Xeon).", "PBEsol+U single point, 2 runs (12 atoms, 16 k-points, spin-polarised): 13 to 24 s each on 4 vCPUs (Intel Xeon).", "PBEsol+U search for the lowest filling of the orbitals (12 atoms, 16 k-points, spin-polarised, light settings): 41 s on 4 vCPUs (Intel Xeon).", "r²SCAN+U single point with independent-particle optics, 2 runs (12 atoms, 144 k-points, spin-polarised): 2.7 min (1 k-point for the optics, 33 empty bands) and 61 min (61 empty bands, k·p interpolation between the k-points) on 4 vCPUs (Intel Xeon).", "Together these used 6.2 vCPU-hours."]}}